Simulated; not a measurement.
{"formula": "Hf4ZnGa3", "space_group": "Pmm2", "property": "optical response and colour of a metal", "method": {"name": "r²SCAN", "program": "dft", "known_error": "In our tests on 21 metals, its reflectance near 633 nm missed the measured one by 4 percentage points in the median, but by 19 to 28 in copper, TiN and AuAl₂, and in an earlier test by 38 in VN."}, "notes": ["The spectrum is that of independent particles, without local fields or spin–orbit coupling. The free electrons' damping isn't calculated, but taken as 0.1 eV. The transitions between bands are smeared by 0.1 eV, and their lifetimes, which would smooth peaks and dips, are left out.", "A reflectance is a flat surface's at normal incidence, and the colour is that of its mirror reflection in daylight. They and ε are means over polarisations. The film is free-standing and has that mean ε, and the sunlight is AM1.5G. The sphere is far smaller than the wavelength, and a value for a range is a mean over photon energy. The dip is the lowest clear local minimum from 390 to 750 nm, and its place is only rough.", "The lowest plasmon is taken as the first energy at which ε₁ rises through zero with an ε₂ under 2, or under 5 if that zero is sharp. The strongest peak of energy loss can lie far higher. Over 8 eV ε₁ often grazes zero, so the plasmon can be many eV wide, and another zero could have counted. Its energy hasn't been tested against measurement."], "structure": {"cell": {"a": 3.756, "b": 3.897, "c": 10.077}, "sites": [["Hf", "1a", 0, 0, 0], ["Hf", "1b", 0, 0.5, 0.5007], ["Hf", "1c", 0.5, 0, 0.2882], ["Hf", "1d", 0.5, 0.5, 0.7877], ["Zn", "1a", 0, 0, 0.7244], ["Ga", "1b", 0, 0.5, 0.2258], ["Ga", "1c", 0.5, 0, 0.5643], ["Ga", "1d", 0.5, 0.5, 0.0631]], "relaxed_in": "r²SCAN", "starting_structure": "a calculated one from the Alexandria database"}, "values": {"unscreened_plasma_energy_of_free_electrons_eV": 4.13, "least_unscreened_plasma_energy_over_polarisations_eV": 3.01, "polarisation_of_plasmon_and_onset": "along a", "lowest_plasmon_eV": 15.39, "interband_onset_eV": null, "reflectance_percent": {"450 nm": 33, "550 nm": 42, "633 nm": 51, "650 nm": 52}, "permittivity_at_633_nm": {"ε1": -2.9, "ε2": 13}, "dip_in_reflectance": {"wavelength_nm": 460, "reflectance_percent": 32}, "interband_ε2": {"0.5 eV": 36, "0.75 eV": 30, "1 eV": 26, "1.25 eV": 21, "1.5 eV": 18, "2 eV": 12, "3 eV": 10, "5 eV": 9.5}, "plasmonic_quality_−ε1/ε2_at_633_nm": 0.22, "colour_CIELAB": {"L*": 71, "a*": 5, "b*": 11, "C*": 12}, "sunlight_absorbed_by_an_opaque_piece_percent": 47, "daylight_through_a_10_nm_film_percent": 41, "width_of_hyperbolic_range_eV": 0.0, "absorption_of_a_small_sphere_in_water_um2_per_um3": {"400 to 700 nm": 19, "700 to 1350 nm": 6.9}, "mean_interband_ε2_from_800_to_2500_nm": 25}, "ground_state": {"method": "r²SCAN", "program": "dft", "energy_above_hull_meV_per_atom": 26, "magnetic_order": "none"}, "notes_on_the_results": {"notes": ["The free electrons' plasma energy is 4.13 eV (5.6 along a, 3.0 along b and 3.3 along c). The plasmon is given for light polarised along a, where the crystal conducts best. That polarisation's ε₁ first rises through zero at 2.08 eV, but with an ε₂ of 8.5 that is too damped to count as a plasmon. The lowest zero that is sharp, or has little loss, is the plasmon at 15.39 eV.", "Up to 8 eV, the mean ε₂ of the transitions between bands has local peaks of 11 at 3.2 eV and 12 at 6.0 eV. For light polarised along a, the ε₂ of the transitions between bands is already over 1 at 0.3 eV, the lowest energy that is looked at, so no onset is given. A clear window, in which it stays under 1 just above the plasmon, is looked for only where the plasmon lies under 5 eV.", "At 633 nm, by axis, ε is −1.2 + 9.4i along a, −2.2 + 14i along b and −5.4 + 16i along c. Depending on the polarisation, it reflects 44% along a, 51% along b and 58% along c, a contrast of 14 points.", "Between 0.5 and 5 eV, a small sphere of it in water absorbs with its most prominent peak at 2.44 eV, where its cross-section for each volume is 23 μm² per μm³ and ε is −1.5 + 6.7i for the polarisation that absorbs most. By 5 eV that cross-section has risen further, to 34. The sphere's plasmon needs ε₁ near −3.5 and a small ε₂.", "From 5.54 eV to 6.20 eV, ε₁ is negative for one polarisation and positive for another, and that is the widest of several such stretches. But to count as hyperbolic it has to be larger in size than ε₂ in both, and no such range is 0.05 eV wide. Within that stretch it comes nearest at 6.12 eV, where ε is −1.3 + 12i along a, −0.55 + 9.7i along b and 1.6 + 14i along c."]}, "run_times": {"this_property": ["r²SCAN single point with independent-particle optics (8 atoms, 384 k-points, 192-point k-mesh for the optics, 144 bands, k·p interpolation between the k-points): 2.0 min on 4 vCPUs (AMD EPYC)."]}}